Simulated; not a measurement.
{"formula": "LaRuGa", "space_group": "Pnma", "property": "orbital make-up of the electronic states", "method": {"name": "r²SCAN, with Löwdin's projections of the states", "program": "our DFT code", "known_error": "In our tests on 61 crystals, our DFT code and VASP agreed within 0.05 eV on a centre and 1 point on a share nine times in ten, but another choice of orbitals often changes a share by 10 to 60% of itself, and typically moves a centre by 0.1 eV, or by 0.3 for an early metal's d and 0.7 for a metal's p."}, "notes": ["Our DFT code projects the states on free atoms' orbitals, made orthogonal by Löwdin's method, and our own script averages over energy, so counts and shares are approximate.", "A shell's centre is the mean energy of the middle 80% of its filled states, over all its element's atoms, and its marks are the means around their 10% and 90% points. Its count includes its share of the bonds, so a formally empty shell has one too.", "Energies are from the Fermi level, and states are counted down to −12 eV, or −17 for La 5d, Ga 4s and Ga 4p. A shell may have gaps between its marks, so its centre is a mean and needn't be a level. Weight in a distant band can pull a mark far out, and the centre too.", "Densities of states are of both spins, and are converged to about 5%, except beside narrow peaks and in dips. Those at the Fermi level are averaged over about 0.1 eV, so beside a steep edge they take in its tail.", "The rest of the states lies in shells that aren't named, such as most elements' outer s, or in no orbital, as between the atoms. Most metals' empty p shells aren't projected on, so their neighbours' counts and shares take in part of that weight.", "The d shell of La is wide enough to take in part of the neighbours' states, so its weight in the filled states and at the Fermi level can be too high.", "The f shell of La is empty in the free atom, so its count is mixed in from other states, and its weight in the filled states and at the Fermi level depends much on the projection."], "caution": "The crystal's structure or ground state is in some doubt; see the notes after the results.", "structure": {"cell": {"a": 7.492, "b": 4.761, "c": 6.935}, "sites": [["La", "4c", 0.039, 0.25, 0.1885], ["Ru", "4c", 0.3491, 0.25, 0.951], ["Ga", "4c", 0.1849, 0.25, 0.6179]], "relaxed_in": "r²SCAN", "starting_structure": "a calculated one from the Alexandria database"}, "values": {"filled_shells": {"La 5d": {"electrons_per_atom": 2.3, "centre_eV": -2.31, "lower_mark_eV": -6.0, "upper_mark_eV": -0.4}, "La 4f": {"electrons_per_atom": 0.2, "centre_eV": -1.48, "lower_mark_eV": -3.5, "upper_mark_eV": -0.3}, "Ru 4d": {"electrons_per_atom": 7.4, "centre_eV": -1.87, "lower_mark_eV": -3.5, "upper_mark_eV": -0.7}, "Ga 4s": {"electrons_per_atom": 1.1, "centre_eV": -6.55, "lower_mark_eV": -7.1, "upper_mark_eV": -3.7}, "Ga 4p": {"electrons_per_atom": 1.9, "centre_eV": -2.4, "lower_mark_eV": -5.8, "upper_mark_eV": -0.6}}, "states_at_the_fermi_level_per_eV_per_atom": 0.65, "mean_states_per_eV_per_atom_in_ranges_from_the_fermi_level": {"−1.5 to 0 eV": 0.99, "−0.3 to 0 eV": 0.63, "0 to 0.3 eV": 0.63, "0 to 1.5 eV": 0.52}, "shares_at_the_fermi_level_percent": {"Ru 4d": 34, "La 5d": 33, "Ga 4p": 19, "La 4f": 4, "Ga 4s": 3, "the rest": 7}, "states_at_the_fermi_level_per_eV_per_atom_of_its_element": {"La 5d": 0.63, "La 4f": 0.083, "Ru 4d": 0.67, "Ga 4s": 0.055, "Ga 4p": 0.36}}, "ground_state": {"method": "r²SCAN", "program": "our DFT code", "energy_above_hull_meV_per_atom": 44, "magnetic_order": "none"}, "notes_on_the_results": {"notes": ["Within 1.5 eV of the Fermi level the density of states, per eV and atom and averaged over about 0.1 eV, is highest (1.52) at −1.35 eV. It stays above half of that from −2.83 to −0.53 eV, which reaches beyond those 1.5 eV. Within 1.5 eV of the Fermi level it is lowest (0.33) at +1.20 eV.", "The remaining notes are on the crystal's structure and ground state.", "The crystal lies 44 meV per atom above another structure of this formula, one built by analogy with a form of LaScGa, in space group P4/nmm."]}, "run_times": {"this_property": ["Our DFT code, r²SCAN single point with density of states (12 atoms, 200 k-points, 1,260-point k-mesh for the density of states): 31 s on 16 vCPUs (AMD EPYC)."]}}